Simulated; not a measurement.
{"formula": "YAg2GaS4", "space_group": "P1", "property": "point defect", "of": {"defect": "interstitial H"}, "method": {"name": "HSE06 supercell at one k-point, with the atoms held where r²SCAN left them after a search in PBEsol, and corrected for its size", "program": "VASP 6.6.1, with our DFT code for the band gap and the permittivities, and pydefect 0.10.1 for the correction", "known_error": "Hydrogen's levels were 0.09 eV from measured ones on average in eight semiconductors."}, "notes": ["Charges from +1 to −1 were calculated, in a supercell of 64 atoms whose images lie 12.2 Å apart. There, at one mean-value k-point, away from Γ, VASP relaxed twelve defect structures with PBEsol, and then, with r²SCAN, the best at each charge that the defect held. A relaxation stops, often at its first step in the second functional, once it is predicted to gain under 4 meV more in the first or 8 meV in the second, and that gain is counted. One that runs out of steps may have up to 50 meV left. The size correction (after Kumagai and Oba) uses a static permittivity of 10.6 to 13.5 by axis.", "Only its likeliest places were calculated, so a lower one may have been missed. Only the nearest neighbours are listed, so longer bonds may be left out.", "The remaining notes are on the crystal's structure and ground state.", "r²SCAN puts Cu's and Ag's filled d levels too high, so such a compound's gap is typically 0.6 to 1.1 eV too narrow, and can close."], "structure": {"cell": {"a": 7.535, "b": 7.786, "c": 7.801, "alpha": 103.25, "beta": 109.99, "gamma": 112.96}, "sites": [["Ag", "1a", 0, 0, 0], ["Ag", "1a", 0.2212, 0.9388, 0.4368], ["Ag", "1a", 0.4782, 0.1818, 0.1636], ["Ag", "1a", 0.7244, 0.4127, 0.9578], ["Y", "1a", 0.3793, 0.5927, 0.9736], ["Y", "1a", 0.8565, 0.0787, 0.4417], ["Ga", "1a", 0.4332, 0.5495, 0.5205], ["Ga", "1a", 0.9695, 0.5799, 0.5732], ["S", "1a", 0.2873, 0.372, 0.1832], ["S", "1a", 0.3479, 0.3088, 0.6533], ["S", "1a", 0.3521, 0.7784, 0.6914], ["S", "1a", 0.4241, 0.8868, 0.2559], ["S", "1a", 0.812, 0.7776, 0.6268], ["S", "1a", 0.8255, 0.7899, 0.1558], ["S", "1a", 0.8793, 0.3556, 0.2738], ["S", "1a", 0.929, 0.3911, 0.7578]], "relaxed_in": "r²SCAN", "starting_structure": "a calculated one from the Alexandria database"}, "values": {"host_band_gap_eV": 1.76, "stable_charges": [1, -1], "transition_levels": [{"charges": "+1/-1", "above_valence_band_eV": 1.36, "below_conduction_band_eV": 0.4}]}, "ground_state": {"method": "r²SCAN", "program": "our DFT code", "energy_above_hull_meV_per_atom": 92, "magnetic_order": "none"}, "notes_on_the_results": {"notes": ["VASP then ran HSE06 on four of the defect's structures and on the perfect cell, with the atoms held. Those are the states that were stable in r²SCAN or might become so, and the hybrid hasn't tested any other charge. The valence-band top is the perfect cell's highest level, moved by r²SCAN's step from its k-point to the true top, and the gap of 1.8 eV is HSE06's by our DFT code.", "As the Fermi level rises through the gap, the defect's charge goes from +1 to −1. (+1/−1) lies 1.36 eV above the valence-band top and 0.40 eV below the conduction-band bottom. It takes more than one electron at once (negative U), and there the charge 0 lies 0.37 eV higher by a hydrogen-like estimate.", "Counting from the valence-band top, the study from r²SCAN's energies, in the same gap, has (+1/−1) at 1.28 eV.", "At a charge of +1, it has 1 S at 1.40 Å, and one Ag atom has moved 0.7 Å away from it. At a charge of −1, it has 2 Ag at 1.76 to 2.13 Å and 1 Y at 2.31 Å, and one S atom has moved 0.9 Å away from it."]}, "run_times": {"this_property": ["Our DFT code, r²SCAN single point (16 atoms, 3×3×3 k-mesh): 25 s on 4 vCPUs (Intel Xeon).", "Our DFT code, HSE06 single point (16 atoms, 48 k-points): 3.5 min on 32 vCPUs (Intel Xeon).", "Our DFT code, r²SCAN single point with band energies (16 atoms, 4×4×4 k-mesh, bands at 4 k-points): 21 s on 16 vCPUs (Intel Xeon).", "Our DFT code, r²SCAN DFPT Γ-point phonons, permittivity and Born charges with their ground state (16 atoms, 4×4×4 k-mesh, further k-points of its own for the field's response): 5.7 min on 16 vCPUs (Intel Xeon).", "pydefect, finite-size charge corrections, 20 runs: 2 to 5 s each on 4 vCPUs, summing to 48 s.", "Its runs, timed or not, include those on the perfect crystal, and the semilocal search for the defect's structures."]}}